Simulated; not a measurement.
{"formula": "Pt2Ag2Au5", "space_group": "P-1", "property": "relaxed structure and formation energy", "method": {"name": "r²SCAN", "program": "dft", "known_error": "On alloys and other crystals with few anions or none in our tests, it missed measured formation enthalpies by 0.05 eV per atom and volumes by 1.5% on average. Its competing phases and elements may have used any of our builds. Put on one zero, their energies agreed within 0.13 meV per atom in nine of ten, but about one magnetic run in fifty ended in another state."}, "notes": ["A learned potential took the relaxation's first steps, and DFT finished it. No distortion of lower symmetry was looked for, except any that an order of spins or orbitals brings, so the crystal may be unstable against one.", "The values with spin–orbit coupling rest on a further run, with no atom moved. All the others leave it out.", "The hull is built from a list of measured and predicted phases of these elements, in the same method. Most of those were relaxed by a learned potential and then loosely by DFT, which in a few left the potential's cell as it was.", "In our tests the cohesive energies of 22 transition metals missed by 0.4 eV per atom on average, and a compound carries its elements' errors in proportion.", "The states at the Fermi level are averaged over about 0.1 eV.", "A label such as Au1 counts that element's sites, in the structure's order.", "The formation energy is relative to fcc Pt, fcc Ag and fcc Au.", "Our list of phases has no other structure of this formula, so none was compared."], "values": {"formation_energy_eV_per_atom": -0.031, "energy_above_hull_meV_per_atom": 19, "cohesive_energy_eV_per_atom": 3.83, "band_gap_eV": 0.0, "states_at_fermi_level_per_eV_per_atom": 0.35, "unenhanced_sommerfeld_coefficient_mJ_per_K2_per_mol_of_atoms": 0.82, "density_g_per_cm3": 17.42, "volume_Å3_per_atom": 16.85, "magnetic_order": "none", "formation_energy_with_spin_orbit_eV_per_atom": -0.028, "band_gap_with_spin_orbit_eV": 0.0, "states_at_fermi_level_with_spin_orbit_per_eV_per_atom": 0.36, "dimensions_of_bonding": 3, "is_polar": false, "nearest_neighbours_Å": {"Ag–Au": 2.85, "Pt–Au": 2.85}, "neighbours": {"Pt": "7 Au at 2.85 to 2.89 Å, 3 Pt (1 at 2.85, 1 at 2.87 and 1 at 2.90 Å) and 2 Ag at 2.88 and 2.89 Å [cuboctahedron]", "Ag": "9 Au at 2.85 to 2.90 Å, 2 Pt at 2.88 and 2.89 Å and 1 Ag at 2.92 Å [cuboctahedron]", "Au1": "6 Pt (2 at 2.86, 2 at 2.87 and 2 at 2.89 Å), 2 Ag at 2.86 Å and 4 Au at 2.90 Å [cuboctahedron]", "Au2": "4 Ag (1 at 2.85, 1 at 2.87 and 2 at 2.90 Å), 2 Pt at 2.86 and 2.87 Å and 6 Au at 2.86 to 2.90 Å [cuboctahedron]", "Au3": "2 Pt at 2.85 and 2.89 Å, 4 Ag at 2.85 to 2.90 Å and 6 Au at 2.86 to 2.90 Å [cuboctahedron]"}, "lowest_mixture_of_other_formulas": [{"formula": "AgAu3", "space_group": "Pm-3m", "share_of_atoms": 0.741, "formation_energy_eV_per_atom": -0.06, "structure_is_from": "the Materials Project"}, {"formula": "Pt", "share_of_atoms": 0.185}, {"formula": "PtAg", "space_group": "R-3m", "share_of_atoms": 0.074, "formation_energy_eV_per_atom": -0.082, "structure_is_from": "the Materials Project"}], "energy_above_that_mixture_meV_per_atom": 19}, "structure": {"cell": {"a": 4.969, "b": 4.976, "c": 7.615, "alpha": 71.56, "beta": 71.15, "gamma": 60.06}, "sites": [["Pt", "2i", 0.337, 0.331, 0.9986], ["Ag", "2i", 0.11, 0.7766, 0.6687], ["Au", "1a", 0, 0, 0], ["Au", "2i", 0.2244, 0.5501, 0.3317], ["Au", "2i", 0.4476, 0.1129, 0.6671]], "relaxed_in": "r²SCAN", "before_relaxation": {"source": "a calculated one from the Alexandria database", "space_group": "P-1", "cell": {"a": 5.02, "b": 5.027, "c": 7.677, "alpha": 71.27, "beta": 71.09, "gamma": 60.09}, "sites": [["Pt", "2i", 0.3363, 0.3315, 0.999], ["Ag", "2i", 0.1103, 0.776, 0.6688], ["Au", "1a", 0, 0, 0], ["Au", "2i", 0.2247, 0.5504, 0.3316], ["Au", "2i", 0.4473, 0.1122, 0.6676]]}}, "notes_on_the_results": {"notes": ["No lower state came from starting with parallel or opposed spins."]}, "run_times": {"relaxation_and_ground_state": ["The learned potential PET-MAD, first guess at the structure, which DFT may not use (9 atoms): 17 s on 4 vCPUs (AMD EPYC).", "r²SCAN single point, 4 runs (9 atoms): from 17 s (75 k-points, spin-polarised) to 19 s (224 k-points, light settings) on 4 vCPUs (AMD EPYC), summing to 72 s.", "r²SCAN single point, 10 runs: from 9 s (9 atoms, 256 k-points, light settings) to 36 s (18 atoms, 128 k-points, spin-polarised, light settings) on 16 vCPUs (AMD EPYC), summing to 3.2 min.", "r²SCAN relaxation, 2 runs (9 atoms): 19 s (256 k-points, 6 steps) and 30 s (600 k-points, 4 steps) on 16 vCPUs (AMD EPYC).", "r²SCAN single point with band energies (9 atoms, 320 k-points, bands at 777 k-points): 20 s on 16 vCPUs (AMD EPYC).", "r²SCAN single point with density of states (9 atoms, 140 k-points, 1,120-point k-mesh for the density of states): 15 s on 16 vCPUs (AMD EPYC).", "r²SCAN+SOC single point with density of states (9 atoms, 140 k-points, 1,120-point k-mesh for the density of states): 80 s on 16 vCPUs (AMD EPYC).", "Together these used 1.7 vCPU-hours."]}}